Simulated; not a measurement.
{"formula": "HfTiCu2Sn4", "space_group": "P4mm", "property": "surface energy and work function", "of": {"face": "(1 0 1)", "terminations": ["Sn, with CuSn at 0.68 Å beneath it as cut", "Sn, with CuSn at 0.65 Å beneath it as cut"]}, "method": {"name": "r²SCAN on a slab", "program": "dft", "known_error": "In our r²SCAN tests, work functions were 0.2 eV too low on average and up to 0.7 (37 faces of 16 crystals), and five elements' mean surface energies within 21% of measurement; compounds' are untested."}, "notes": ["The surface stress is rough: in our test on one face of a metal, it went from 0.8 to 1.9 N/m with the mesh and the thickness.", "The cut breaks 19.5 Sn–Sn (2.91 to 3.64 Å), 7.3 Hf–Sn (2.99 to 3.10 Å), 7.3 Ti–Sn (2.98 to 3.02 Å), 4.9 Cu–Cu (2.91 Å), 4.9 Cu–Sn (2.61 Å), 2.4 Hf–Cu (3.08 Å) and 2.4 Ti–Cu (3.03 Å) bonds per nm², for the two new faces together.", "The slab's two sides differ, so its energy and stress are their means, and any pair of numbers is in the order of the terminations.", "The slab is bare and stoichiometric. A learned potential (PET-OMat) chose its cut and starting positions, from which r²SCAN relaxed it, with its middle held. A reconstruction may have been missed, and no other thickness was tried.", "The values leave out spin–orbit coupling.", "The remaining notes are on the crystal's structure and ground state.", "r²SCAN puts grey tin, the reference for Sn, about 0.1 eV per atom too far below white tin, the metal (against the real difference in Mehl et al., arXiv:2010.07168). So a metal's formation energy can be about 0.1 eV too high for each Sn atom, as our fit to measured intermetallics also finds, with a wide scatter. That changes its energy above the hull only where elemental Sn is a competing phase."], "values": {"mean_surface_energy_J_per_m2": 1.14, "work_function_eV": [4.7, 4.77], "mean_tensile_surface_stress_averaged_over_directions_N_per_m": 2.4, "outer_atoms_move_out_from_slab_middle_A": [{"Sn": -0.05}, {"Sn": 0.11}]}, "structure": {"cell": {"a": 4.121, "c": 9.041}, "sites": [["Hf", "1a", 0, 0, 0], ["Ti", "1b", 0.5, 0.5, 0.5007], ["Cu", "2c", 0.5, 0, 0.7468], ["Sn", "1a", 0, 0, 0.5701], ["Sn", "1b", 0.5, 0.5, 0.9245], ["Sn", "2c", 0.5, 0, 0.2569]], "relaxed_in": "r²SCAN", "starting_structure": "a calculated one from the Open Quantum Materials Database", "slab": {"atoms": 24, "thickness_A": 11.2, "surface_cell": {"a": 4.12, "b": 9.94, "gamma": 90.0}}}, "ground_state": {"method": "r²SCAN", "program": "dft", "energy_above_hull_meV_per_atom": 51, "magnetic_order": "none"}, "notes_on_the_results": {"notes": ["Another cut of this face gives 1.17 J/m², as the mean of its two sides."]}, "run_times": {"this_property": ["The learned potential PET-OMat, first guess at the structure, which DFT may not use (8 atoms): 13 s on 4 vCPUs (AMD EPYC).", "The learned potential PET-OMat, screening and relaxations of candidate slabs, 3 runs (at most 112 atoms): from 23 s (1 face) to 3.3 min (12 faces) on 16 vCPUs, summing to 4.3 min.", "r²SCAN relaxation in a fixed cell, 4 runs (cell with vacuum): from 37 s (16 atoms, 81 k-points, 4 steps) to 53 min (48 atoms, 20 k-points, 13 steps) on 16 vCPUs, summing to 73 min.", "r²SCAN single point, 5 runs: from 24 s (16 atoms, 196 k-points, cell with vacuum) to 5.1 min (48 atoms, 42 k-points, cell with vacuum) on 16 vCPUs, summing to 11 min.", "r²SCAN single point, 3 runs (8 atoms): from 61 s (1,568 k-points) to 2.7 min (1,512 k-points) on 4 vCPUs (AMD EPYC), summing to 5.2 min.", "Together these used 24 vCPU-hours.", "These runs were for 4 cuts of its faces together."]}}